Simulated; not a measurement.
{"formula": "Ta2O5", "space_group": "C2/c", "property": "a dopant's or impurity's charge states, levels and formation energy", "of": {"defect": "Zn on Ta's site"}, "series": ["Guests on Ta's site in Ta2O5 (C2/c)", "Zn on Ta's site in different crystals"], "results": {"r²SCAN": {"method": {"name": "r²SCAN supercell at one k-point, searched from several starting structures in PBEsol, corrected for its size, and set against HSE06's band edges", "program": "VASP 6.6.1 for the supercells and the alignment of the band edges, and our DFT code for the host's permittivities, gap in HSE06 and competing phases, with our own scripts for the search, the relaxations and the size correction", "known_error": "As it's run here, against 16 measured levels of s and p elements on a site (12 in Si or Ge), this method was 0.09 eV off on average, or 7% of the gap (34% at worst), where guessing mid-gap is 31% off. That passed our mark. It gave no value for 2 more. The tests of the method as it's run here weren't blind: the calculation, and our rules for which values count, were refined after results on those cases had been seen, though nothing was fitted to them. Formation energies were checked only for 8 interstitial 3d metals in Si, and were 0.43 eV (16%) from measured ones on average, and mostly too low.", "formation_energies": "They are VASP's, all raised by 0.02 eV, which is our DFT code's difference from it on single points at a charge of −3, each with its own elements. That is because VASP's PAW files here are lighter. At a charge of +3 the shifted energy still lies about 0.18 eV above our DFT code's."}, "values": {"host_band_gap_in_HSE06_eV": 4.74, "stable_charges": [2, 1, -3], "further_charges_may_be_stable": true, "transition_levels": [{"charges": "+2/+1", "above_valence_band_eV": 1.45, "below_conduction_band_eV": 3.29}, {"charges": "+1/-3", "above_valence_band_eV": 1.46, "below_conduction_band_eV": 3.28}], "formation_energy_with_fermi_level_at_valence_band_top_eV": {"+2": 1.88, "+1": 3.33, "0": 4.92, "-1": 6.78, "-3": 9.18}, "formation_energy_with_fermi_level_in_mid_gap_eV": 2.07, "growth_for_these_energies": {"favours_the_defect": "most", "chemical_potentials_from_elements_at_0_K_eV": {"Zn": -2.42, "Ta": -8.07}, "in_equilibrium_with": ["O₂ gas at 1000 K and 1 bar", "solid ZnTa₂O₆ from the Materials Project"]}, "unpaired_electrons": {"+2": 1, "+1": 0, "-3": 0}, "capture_of_a_carrier": {"charge_before": 1, "captures": "electron", "zero_phonon_line_eV": 3.15, "relaxation_energy_eV": null, "mean_phonon_energy_meV": null, "huang_rhys_factor": null, "classical_barrier_to_nonradiative_capture_eV": null, "emission_peak_if_radiative_eV": null, "emission_width_at_300_K_eV": null}}, "bader_charges": {"method": "Bader's partition of r²SCAN's density in our DFT code, on VASP's structures and spins, in units of e. They are usually much smaller than formal charges.", "by_the_cell's_charge": {"+3": {"guest": 1.42, "atom_that_it_replaces": 3.05, "nearest_neighbours": [{"element": "O", "count": 4, "mean_charge": -1.13, "in_the_perfect_crystal": -1.24}]}, "+2": {"guest": 1.4, "atom_that_it_replaces": 3.05, "nearest_neighbours": [{"element": "O", "count": 4, "mean_charge": -1.21, "in_the_perfect_crystal": -1.24}]}, "+1": {"guest": 1.41, "atom_that_it_replaces": 3.05, "nearest_neighbours": [{"element": "O", "count": 4, "mean_charge": -0.93, "in_the_perfect_crystal": -1.24}]}, "−3": {"guest": 1.44, "atom_that_it_replaces": 3.05, "nearest_neighbours": [{"element": "O", "count": 6, "mean_charge": -1.19, "in_the_perfect_crystal": -1.23}]}}}, "second_code": {"method": "Our DFT code repeated the stable states in r²SCAN as single points on VASP's structures and spins, with its own PAW files and its own energies of the elements. It then searched each for a lower electronic state, with the spin free and the atoms held. The structures, the band edges, any change in a larger supercell and any hydrogen-like estimate are taken from the first calculation, so those aren't checked.", "levels_above_valence_band": {"(+2/+1)": {"VASP_eV": 1.45, "dft_eV": 1.54, "difference_as_percent_of_the_gap": 2.0}, "(+1/−3)": {"VASP_eV": 1.46, "dft_eV": 1.48, "difference_as_percent_of_the_gap": 0.4}}, "formation_energy_from_the_elements_in_mid_gap": {"VASP_eV": 7.69, "dft_eV": 7.71, "difference_as_percent": 0.3}, "search_by_charge": {"+3": "It found no state more than 0.05 eV lower.", "+2": "It found no state more than 0.05 eV lower.", "+1": "It found no state more than 0.05 eV lower.", "−3": "It found no state more than 0.05 eV lower."}}, "g0w0": {"method": "Our DFT code ran G₀W₀ from r²SCAN, without spin–orbit coupling, on the host's own cell, with a k-mesh of 3×3×3, and on the defect's closed shells, with the supercell's 70 sites and one k-point. A closed shell's quasiparticle gives the level with the atoms held, and our own code corrects that for the cell's size, taking its charge as a point. VASP's energy of the relaxation that follows is added where an electron leaves, and subtracted where one arrives. A level that takes several electrons at once is the mean of its steps. These levels weren't converged in the cell's size or checked against measurements, and a d or f level can depend strongly on the functional from which G₀W₀ starts.", "host's_gap_eV": 4.9, "levels": {"(+2/+1)": {"r²SCAN's_level_as_percent_of_HSE06's_gap": 31, "as_percent_of_its_gap": 21, "steps": [{"from_charge": 1, "to_charge": 2, "G₀W₀'s_level_with_the_atoms_held_eV": 0.01}]}, "(+1/−3)": {"r²SCAN's_level_as_percent_of_HSE06's_gap": 31, "doubt": "Our DFT code warned of this quasiparticle, or it mixes several of r²SCAN's orbitals.", "G₀W₀'s_level_above_its_valence_band_eV": 1.4, "as_percent_of_its_gap": 29, "steps": [{"from_charge": 1, "to_charge": 0, "G₀W₀'s_level_with_the_atoms_held_eV": 4.67, "r²SCAN's_relaxation_energy_eV": 2.79, "doubt": "With the atoms held in the first supercell, the carrier may be mixed with its band, so this relaxation energy isn't settled, and the level is less sure."}, {"from_charge": -1, "to_charge": 0, "G₀W₀'s_level_with_the_atoms_held_eV": 0.14, "r²SCAN's_relaxation_energy_eV": 1.27}, {"from_charge": -1, "to_charge": -2, "G₀W₀'s_level_with_the_atoms_held_eV": 4.93, "r²SCAN's_relaxation_energy_eV": 3.44}, {"from_charge": -3, "to_charge": -2, "G₀W₀'s_level_with_the_atoms_held_eV": 0.28, "r²SCAN's_relaxation_energy_eV": 0.55}]}}}}, "HSE06": {"method": {"name": "HSE06 supercell at one k-point, with the atoms relaxed from where r²SCAN left them after a search in PBEsol, and corrected for its size", "program": "Our DFT code, after the semilocal runs in VASP 6.6.1, with our own scripts for the search, the relaxations and the size correction", "known_error": "As it's run here, against 18 measured levels of s and p elements on a site (13 in Si or Ge), this method was 0.08 eV off on average, or 9% of the gap (36% at worst), and mostly too high, where guessing mid-gap is 32% off. That passed our mark. The tests of the method as it's run here weren't blind: the calculation, and our rules for which values count, were refined after results on those cases had been seen, though nothing was fitted to them."}, "values": {"host_band_gap_eV": 4.75, "stable_charges": [2, 1, -3], "further_charges_may_be_stable": true, "transition_levels": [{"charges": "+2/+1", "above_valence_band_eV": 1.54, "below_conduction_band_eV": 3.21}, {"charges": "+1/-3", "above_valence_band_eV": 1.63, "below_conduction_band_eV": 3.12}]}}, "DD-RSH-CAM": {"method": {"name": "DD-RSH-CAM supercell at one k-point, with the atoms relaxed from where r²SCAN left them after a search in PBEsol, and from its own state with a further hole, and corrected for its size", "program": "Our DFT code, after the semilocal runs in VASP 6.6.1, with our own scripts for the search, the relaxations and the size correction", "known_error": "As it's run here, against 16 measured levels of s and p elements on a site (13 in Si or Ge), this method was 0.10 eV off on average, or 10% of the gap (42% at worst), and mostly too high, where guessing mid-gap is 31% off. That passed our mark. It gave no value for 2 more. The tests of the method as it's run here weren't blind: the calculation, and our rules for which values count, were refined after results on those cases had been seen, though nothing was fitted to them."}, "values": {"host_band_gap_eV": 5.64, "stable_charges": [2, 1, -2, -3], "further_charges_may_be_stable": true, "transition_levels": [{"charges": "+2/+1", "above_valence_band_eV": 2.25, "below_conduction_band_eV": 3.4}, {"charges": "+1/-2", "above_valence_band_eV": 2.29, "below_conduction_band_eV": 3.35}, {"charges": "-2/-3", "above_valence_band_eV": 2.31, "below_conduction_band_eV": 3.33}]}}}, "formation_energy_from_the_elements_in_mid_gap": {"about": "The guest comes from its element at 0 K, and any atom that it replaces returns to its own, so no compound limits their chemical potentials. The Fermi level is in the middle of HSE06's gap, and each method has its own lowest charge there. The elements have r²SCAN's structures and magnetic orders in each method, but for weak moments and moves worth under 0.05 eV, and any change that r²SCAN found in a larger supercell is added in each, unless the notes on HSE06 say otherwise. Unless it's noted otherwise, the r²SCAN and rev-vdW-DF2 values are VASP's, shifted by our DFT code's difference from it on single points in r²SCAN. The HSE06 value comes from the same code and supercells as its levels, with no dispersion forces. The rev-vdW-DF2 value comes from single points in VASP on r²SCAN's structures and spins, at each charge within 0.5 eV of the lowest in r²SCAN. HSE06's and rev-vdW-DF2's formation energies haven't been checked against measurements. HSE06's value rests on elemental Ta, and a hybrid is poorly suited to a metal with partly filled d bands.", "r²SCAN": {"program": "VASP, shifted towards our DFT code", "charge": -3, "energy_eV": 7.71}, "HSE06": {"program": "our DFT code", "charge": -3, "energy_eV": 7.82, "by_charge_with_fermi_level_at_valence_band_top_eV": {"+2": 6.89, "+1": 8.43, "−3": 14.95}}, "rev-vdW-DF2": {"program": "VASP, shifted towards our DFT code", "charge": -3, "energy_eV": 7.43}, "agreement": {"on_the_sign": "they agree", "spread_eV": 0.39, "spread_as_percent_of_the_mean_size": 5}}, "explaining_quantities": {"about": "These are for the first supercell, and the charges that came out stable, except those whose energy is only an estimate. Each functional relaxes from the last one's structure, and stops once it's predicted to gain under 8 meV more (16 in r²SCAN, after its first step), so distances may be a few hundredths of an Å off its own minimum, or still the last one's. One k-point can split bonds that should be equal, by as much as 6% for a soft centre in a narrow gap, and so a splitting of that size doesn't show a real distortion. A guest's move off its site may be false too. Orbitals are Kohn–Sham ones at the supercell's one k-point, which misses the band edges, and count from that functional's own valence-band top with no correction for the cell's charge, so they aren't transition levels. The nearest atoms needn't all be bonded.", "host_band_edges_on_r²SCAN's_structure_with_the_mean_potentials_aligned": {"r²SCAN": {"valence_band_top_eV": 0.0, "conduction_band_bottom_eV": 3.63}, "HSE06": {"valence_band_top_eV": -0.72, "conduction_band_bottom_eV": 4.02}}, "host_static_permittivity_in_r²SCAN_principal_values": [20.1, 29.1, 47.3], "r²SCAN": {"moments_and_shares": "within VASP's atomic spheres", "nearest_atoms_of_the_replaced_atom_Å": {"O": [1.84, 1.91, 1.99, 1.99, 2.13, 2.16]}, "by_charge": {"+3": {"is_settled": false, "nearest_atoms_Å": {"O": [1.81, 1.86, 2.01, 2.05, 2.6], "Ta": [2.92]}, "guest_off_its_site_Å": 1.48, "largest_move_of_a_host_atom_Å": 1.79, "the_cell's_moment_μB": 2, "moment_on_the_guest_μB": 0.02, "highest_filled_orbital": {"eV": 0.04, "percent_on_the_guest": 4}, "lowest_empty_orbital": {"eV": 0.52, "percent_on_the_guest": 3}}, "+2": {"nearest_atoms_Å": {"O": [1.83, 1.86, 2.01, 2.08, 2.49], "Ta": [2.84]}, "guest_off_its_site_Å": 1.43, "largest_move_of_a_host_atom_Å": 1.76, "the_cell's_moment_μB": 1, "moment_on_the_guest_μB": 0.01, "highest_filled_orbital": {"eV": 0.04, "percent_on_the_guest": 4}, "lowest_empty_orbital": {"eV": 1.19, "percent_on_the_guest": 1}}, "+1": {"nearest_atoms_Å": {"O": [1.83, 1.86, 1.99, 2.2, 2.26], "Ta": [2.9]}, "guest_off_its_site_Å": 1.22, "largest_move_of_a_host_atom_Å": 1.77, "the_cell's_moment_μB": 0, "highest_filled_orbital": {"eV": 0.33, "percent_on_the_guest": 5}, "lowest_empty_orbital": {"eV": 3.33, "percent_on_the_guest": 0}}, "-3": {"nearest_atoms_Å": {"O": [1.95, 1.99, 2.03, 2.1, 2.23, 2.27]}, "guest_off_its_site_Å": 0.03, "largest_move_of_a_host_atom_Å": 0.18, "the_cell's_moment_μB": 0, "highest_filled_orbital": {"eV": 0.04, "percent_on_the_guest": 12}, "lowest_empty_orbital": {"eV": 3.73, "percent_on_the_guest": 0}}}}, "HSE06": {"moments_and_shares": "Hirshfeld's and Voronoi's, in our DFT code", "nearest_atoms_of_the_replaced_atom_Å": {"O": [1.83, 1.91, 1.98, 1.99, 2.12, 2.15]}, "by_charge": {"+3": {"is_settled": false, "nearest_atoms_Å": {"O": [1.81, 1.86, 2.01, 2.06, 2.65], "Ta": [2.97]}, "guest_off_its_site_Å": 1.55, "largest_move_of_a_host_atom_Å": 1.8, "the_cell's_moment_μB": 2, "moment_on_the_guest_μB": 0.02, "highest_filled_orbital": {"eV": 0.01, "percent_on_the_guest": 1}, "lowest_empty_orbital": {"eV": 2.19, "percent_on_the_guest": 2}}, "+2": {"nearest_atoms_Å": {"O": [1.82, 1.86, 2.02, 2.06, 2.55], "Ta": [2.83]}, "guest_off_its_site_Å": 1.47, "largest_move_of_a_host_atom_Å": 1.76, "the_cell's_moment_μB": 1, "moment_on_the_guest_μB": 0.01, "highest_filled_orbital": {"eV": 0.01, "percent_on_the_guest": 2}, "lowest_empty_orbital": {"eV": 2.92, "percent_on_the_guest": 1}}, "+1": {"nearest_atoms_Å": {"O": [1.83, 1.88, 1.99, 2.24, 2.26, 2.88]}, "guest_off_its_site_Å": 1.22, "largest_move_of_a_host_atom_Å": 1.79, "the_cell's_moment_μB": 0, "highest_filled_orbital": {"eV": 0.45, "percent_on_the_guest": 2}, "lowest_empty_orbital": {"eV": 4.82, "percent_on_the_guest": 0}}, "-3": {"nearest_atoms_Å": {"O": [1.95, 1.99, 2.03, 2.12, 2.23, 2.28]}, "guest_off_its_site_Å": 0.04, "largest_move_of_a_host_atom_Å": 0.18, "the_cell's_moment_μB": 0, "highest_filled_orbital": {"eV": -0.01, "percent_on_the_guest": 2}, "lowest_empty_orbital": {"eV": 4.87, "percent_on_the_guest": 0}}}}, "DD-RSH-CAM": {"moments_and_shares": "Hirshfeld's and Voronoi's, in our DFT code", "nearest_atoms_of_the_replaced_atom_Å": {"O": [1.82, 1.9, 1.98, 1.99, 2.12, 2.14]}, "by_charge": {"+3": {"is_settled": false, "nearest_atoms_Å": {"O": [1.81, 1.86, 1.99, 2.09, 2.67], "Ta": [3.0]}, "guest_off_its_site_Å": 1.57, "largest_move_of_a_host_atom_Å": 1.8, "the_cell's_moment_μB": 2, "moment_on_the_guest_μB": 0.01, "highest_filled_orbital": {"eV": -0.01, "percent_on_the_guest": 0}, "lowest_empty_orbital": {"eV": 3.75, "percent_on_the_guest": 2}}, "+2": {"nearest_atoms_Å": {"O": [1.83, 1.87, 2.03, 2.05, 2.53], "Ta": [2.84]}, "guest_off_its_site_Å": 1.46, "largest_move_of_a_host_atom_Å": 1.75, "the_cell's_moment_μB": 1, "moment_on_the_guest_μB": 0.0, "highest_filled_orbital": {"eV": 0.0, "percent_on_the_guest": 1}, "lowest_empty_orbital": {"eV": 4.37, "percent_on_the_guest": 1}}, "+1": {"nearest_atoms_Å": {"O": [1.84, 1.88, 1.99, 2.23, 2.26, 2.87]}, "guest_off_its_site_Å": 1.21, "largest_move_of_a_host_atom_Å": 1.81, "the_cell's_moment_μB": 0, "highest_filled_orbital": {"eV": 0.39, "percent_on_the_guest": 1}, "lowest_empty_orbital": {"eV": 5.74, "percent_on_the_guest": 0}}, "-2": {"nearest_atoms_Å": {"O": [1.99, 2.01, 2.03, 2.13, 2.14, 2.29]}, "guest_off_its_site_Å": 0.14, "largest_move_of_a_host_atom_Å": 0.16, "the_cell's_moment_μB": 1, "moment_on_the_guest_μB": 0.01, "highest_filled_orbital": {"eV": -0.11, "percent_on_the_guest": 0}, "lowest_empty_orbital": {"eV": 4.56, "percent_on_the_guest": 1}}, "-3": {"nearest_atoms_Å": {"O": [1.95, 2.0, 2.04, 2.14, 2.23, 2.31]}, "guest_off_its_site_Å": 0.05, "largest_move_of_a_host_atom_Å": 0.18, "the_cell's_moment_μB": 0, "highest_filled_orbital": {"eV": -0.07, "percent_on_the_guest": 1}, "lowest_empty_orbital": {"eV": 5.77, "percent_on_the_guest": 0}}}}}, "structure": {"host": {"relaxed_in": "r²SCAN", "relaxed_by": "our DFT code", "cell": {"a": 12.823, "b": 4.867, "c": 5.535, "beta": 103.8}, "sites": [["Ta", "8f", 0.1403, 0.2463, 0.2657], ["O", "4e", 0, 0.1033, 0.25], ["O", "8f", 0.1103, 0.4453, 0.9752], ["O", "8f", 0.2049, 0.0705, 0.6276]], "starting_structure": "a calculated one from the Open Quantum Materials Database"}, "defect_in_r²SCAN": {"supercell_vectors_Å": [[6.411, -7.301, 0.028], [-7.755, -2.434, 5.341], [-5.068, -7.301, -5.397]], "the_16_nearest_atoms_from_the_guest_by_charge_Å": {"+3, not settled": [["O", -1.67, 0.57, -0.42], ["O", 1.43, -0.2, -1.17], ["O", 0.72, 0.45, 1.82], ["O", -0.31, -1.84, 0.85], ["O", 0.64, 2.52, -0.06], ["Ta", -0.42, -1.18, 2.64], ["O", -0.29, 2.84, 0.81], ["O", 0.28, -2.46, -1.9], ["O", -0.77, -0.23, -3.02], ["O", 2.98, 0.01, 1.1], ["O", -2.1, -0.27, 2.38], ["O", 1.98, 2.53, 0.45], ["Ta", 1.01, -0.94, -3.0], ["O", 2.16, -2.52, 0.32], ["Ta", 3.18, -0.95, -0.56], ["Ta", 0.37, -3.38, -0.34]], "+2": [["O", -1.69, 0.56, -0.43], ["O", 1.43, -0.27, -1.16], ["O", 0.61, 0.48, 1.86], ["O", -0.34, -1.87, 0.83], ["O", 0.62, 2.41, -0.1], ["Ta", -0.41, -1.1, 2.58], ["O", -0.32, 2.84, 0.72], ["O", -0.8, -0.29, -3.02], ["O", 1.96, 2.46, 0.42], ["O", 0.26, -2.52, -1.92], ["O", -2.15, -0.31, 2.37], ["O", 3.08, -0.06, 1.1], ["Ta", 1.0, -0.99, -3.0], ["Ta", 3.17, -0.98, -0.51], ["O", 2.15, -2.58, 0.3], ["Ta", 0.35, -3.42, -0.34]], "+1": [["O", -1.75, 0.31, -0.42], ["O", 1.37, -0.5, -1.16], ["O", 0.58, 0.26, 1.88], ["O", 0.6, 2.11, -0.11], ["O", -0.38, -2.07, 0.81], ["Ta", -0.45, -1.31, 2.54], ["O", -0.32, 2.78, 0.77], ["O", 1.98, 2.22, 0.4], ["O", -0.84, -0.48, -3.05], ["O", 3.04, -0.28, 1.09], ["O", -2.2, -0.52, 2.37], ["O", 0.21, -2.74, -1.94], ["Ta", 0.93, -1.2, -3.0], ["Ta", 3.11, -1.21, -0.51], ["Ta", 2.35, 1.1, 2.33], ["O", 2.1, -2.8, 0.29]], "-3": [["O", 0.0, 0.96, -1.7], ["O", -1.82, -0.79, -0.09], ["O", -0.67, 1.57, 1.1], ["O", 1.11, -1.6, -0.8], ["O", 0.38, -0.84, 2.03], ["O", 1.96, 0.95, 0.63], ["Ta", 2.14, 0.07, 2.48], ["O", -1.1, -1.66, -2.8], ["Ta", -3.43, -0.03, -0.2], ["O", -2.86, 1.52, -1.31], ["O", 2.88, -1.45, 1.41], ["Ta", 0.67, -2.34, -2.61], ["Ta", 0.61, 2.36, -2.61], ["O", -0.66, -3.34, 1.11], ["O", 1.03, 3.35, -0.74], ["Ta", -0.64, -2.35, 2.66]]}}}, "notes": {"on all the methods": ["Charges from +3 to −3 were calculated, in a supercell of 70 atoms whose images lie 9.7 Å apart. There, at one mean-value k-point, away from Γ, VASP relaxed 163 defect structures with PBEsol, and then, with r²SCAN, the best at each charge that the defect held. A relaxation stops, often at its first step in the second functional, once it is predicted to gain under 4 meV more in the first or 8 meV in the second (16 after its first step), and that gain is counted. One that runs out of steps may have up to 50 meV left. The size correction (after Kumagai and Oba) uses a static permittivity of 20 to 47 by axis. Of the structures in PBEsol, 64 began from random distortions, at charges of +3, +2, +1, 0, −2 and −3, and 30 of these came to no usable end. Where PBEsol left other forms near the best there, the lowest few were relaxed in r²SCAN too. Last, twelve in PBEsol began from the best structure of a nearby charge. That stage found no clearly lower state that is counted. Afterwards the best structure was relaxed again in r²SCAN with another net moment: 2 μB at +3. Such starting structures were picked by the spins that a hybrid or a second code had found in a first pass, by close d orbitals, or by the next charge's new spin. That gave a lower state, in the first supercell by 0.27 eV at +3 (from 0 to 2 μB).", "With r²SCAN, VASP also ran the states that are stable or nearly so in a larger supercell, of 168 atoms whose images lie 12.8 Å apart, but at a charge of +3, a carrier that was held in the first cell didn't stay localised there by our test, which can be too strict. So they all keep the first cell's energies, of which that state's is less sure than usual.", "This Zn has no valence electron left to give once the defect's charge is −3, so at +1 the further holes are on the host's atoms.", "Only the nearest neighbours are listed, so longer bonds may be left out.", "Every value leaves out spin–orbit coupling, which in r²SCAN narrows the host's gap by 0.03 eV (1%).", "The host was relaxed with its symmetry kept. On a coarser k-mesh that both codes took, VASP's gap with the supercell's PAW files differs from our DFT code's in HSE06 by −0.093 eV (−2.0%), and in DD-RSH-CAM by −0.162 eV (−2.9%). The conduction-band bottom is set by our DFT code's gap, so depths below it from VASP's cells would change by as much against VASP's own.", "DD-RSH-CAM's share of exact exchange comes from the electronic permittivity in r²SCAN, and wasn't made self-consistent. Fitted to the screening in the random-phase approximation on r²SCAN's bands, its inverse range is 1.43 Å⁻¹.", "The search can still miss a lower structure. In 91 settled defects of a random sample, twelve further random starting structures at each charge that they held lowered the least energy at some Fermi level by over 0.1 eV in 11, in r²SCAN's first supercell. The median of those falls was 0.4 eV (17% of the gap), and the largest 1.9 eV. Counting unstable charges too, 27 of 424 states fell by over 0.1 eV. This record's values include no such further random structures.", "To scale any error here, 0.1 eV is 2.1% of this crystal's gap in HSE06. The tests and other runs of ours that the methods' notes cite mostly used earlier builds of the programs."], "on r²SCAN": ["Aligned by the mean electrostatic potential, HSE06's valence-band top lies 0.72 eV below r²SCAN's, and its conduction-band bottom 0.39 eV above r²SCAN's, whose gap is 3.63 eV with the supercell's settings. Unless it is said below, a deep level stays put while those edges move, so its depth changes by that edge's shift.", "The level (+1/−3) takes more than one electron at once (negative U), and there the charge 0 lies 0.13 eV higher, −1 lies 0.53 eV higher and −2 lies 0.11 eV higher with its hole self-trapped (and its self-interaction taken out).", "At a charge of −3, it has 6 O at 1.95 to 2.27 Å, where Ta had 6 O at 1.84 to 2.15 Å. At a charge of +1, it has 4 O at 1.83 to 2.20 Å, where Ta had 6 O at 1.84 to 2.15 Å (of which 2 O are now 2.90 to 3.00 Å away), and lies 1.2 Å off the site, and one O atom has moved 1.8 Å off its site, and two O have formed a bond of 1.43 Å. At a charge of +2, with one unpaired electron and 83% of the atoms' spin on two O, it has 4 O at 1.83 to 2.08 Å, where Ta had 6 O at 1.84 to 2.15 Å (of which 3 O are now 2.49 to 3.17 Å away), and lies 1.4 Å off the site, and one O atom has moved 1.8 Å off its site, and two O have formed a bond of 1.32 Å. At a charge of +3, with two unpaired electrons and 78% of the atoms' spin on four O, it has 4 O at 1.81 to 2.05 Å, where Ta had 6 O at 1.84 to 2.15 Å (of which 3 O are now 2.60 to 3.24 Å away), and lies 1.5 Å off the site, and one O atom has moved 1.8 Å off its site, and two O have formed a bond of 1.31 Å.", "At a charge of −1 it or the atoms near it can rearrange, but the best such structure that was found misses being stable by 0.53 eV where it comes nearest: it has 5 O at 1.90 to 2.31 Å, where Ta had 6 O at 1.84 to 2.15 Å (of which 1 O is now 2.33 Å away), and lies 0.3 Å off the site, and one O atom has moved 0.7 Å off its site, and two O have formed a bond of 1.50 Å.", "At a charge of +1 the defect can capture an electron from the conduction-band bottom, which frees 3.15 eV. The atoms then move, by 7.2 amu^½ Å in mass-weighted distance. Any error in HSE06's gap passes into these energies. This capture is at the level (+1/0), 1.59 eV above the valence-band top and 3.15 eV below the conduction-band bottom. That isn't among the levels above, since the state at a charge of 0 misses being stable by 0.13 eV where it comes nearest. In that state, with one unpaired electron and 90% of the atoms' spin on two O, it has 4 O at 1.88 to 2.04 Å, where Ta had 6 O at 1.84 to 2.15 Å (of which 2 O are now 2.70 to 2.78 Å away), and lies 0.8 Å off the site, and one O atom has moved 1.5 Å off its site, and two O have formed a bond of 1.32 Å. With the atoms held, the captured electron's level lies near its band as the supercell's own run has that, which needn't be at the edge from which these energies count. So it may be mixed with that band's states, which would weaken the forces, and the relaxation energy, the phonons' energy, the Huang–Rhys factor, the barrier and any emission aren't settled. In our tests of an earlier version of this method in GaN, emission peaks were 0.15 to 0.9 eV too low, or 4 to 26% of its gap.", "At a charge of +3 the last hole lies on the host, is repelled by the defect, and is bound by less than the valence-band top moves from r²SCAN to HSE06, so that charge isn't counted. Whether a charge more positive than +2 is stable isn't known, since that turns on an energy that this method can't give.", "These numbers aren't settled, and are only for information. With the Fermi level at the valence-band top, the formation energy came out at 1.26 eV at a charge of +3. Counted from the valence-band top, the runs put the level (+3/+2) at 0.62 eV.", "With the Fermi level at the valence-band top, the formation energy is 7.83 eV at a charge of −2. By these runs that charge is never stable.", "O₂ is taken as no richer than at 1000 K and 1 bar, and all else is at 0 K. With the Fermi level less than 1.68 eV below the conduction-band bottom its energy is below zero, so it would form until it had pushed the Fermi level back.", "In such a compound of Ta, HSE06's gap may be too wide as well as too narrow, and the levels' depths err with it. The edges' error also passes into the formation energies of charged states, and of those with a shallow or localised carrier.", "The chemical potentials rest on energies at 0 K in r²SCAN, by our DFT code, of the elements, the host and any competing phases, each relaxed within its symmetry and searched for lower magnetic states in small cells. Those phases were picked from lists of known and predicted crystals by earlier calculations and learned potentials' estimates, so one may have been missed. Unmeasured cells that seem to be only the host with a little of the guest weren't counted.", "Between the charges +3 and +2 this Zn's Bader charge changes by only 0.02 e, so the carriers that make that difference probably lie mostly on the host's atoms.", "Between the charges +2 and +1 this Zn's Bader charge changes by only 0.01 e, so the carriers that make that difference probably lie mostly on the host's atoms.", "Between the charges +1 and −3 this Zn's Bader charge changes by only 0.03 e, so the carriers that make that difference probably lie mostly on the host's atoms."], "on HSE06": ["Our DFT code then relaxed the perfect cell and nine of the defect's structures in HSE06, on the same lattice. The perfect cell's atoms moved by up to 0.04 Å, which gained 0.10 eV, and the defect's structures were given the same moves beforehand. The valence-band top and the gap of 4.75 eV are HSE06's by our DFT code for the crystal's own cell, whose atoms were relaxed likewise, but on a k-mesh and with its symmetry kept. That widened the gap by 0.01 eV.", "A charge of +3 isn't counted, since in r²SCAN the last carrier at +3 lies on the host, and is repelled by the defect.", "At each structure's end our DFT code searched for a lower electronic state, with the net spin free. The atoms were held in that search, so it can miss a state that is lower only once they have moved. For the states that count it found none more than 0.03 eV lower.", "As the Fermi level rises through the gap, the defect's charge seems to go from +3 to +2, then +1, then −3. (+3/+2) isn't settled, and came out 0.58 eV above the valence-band top and 4.17 eV below the conduction-band bottom. (+2/+1) lies 1.54 eV above the valence-band top and 3.21 eV below the conduction-band bottom. (+1/−3) lies 1.63 eV above the valence-band top and 3.12 eV below the conduction-band bottom. It takes more than one electron at once (negative U), and there the charge 0 lies 0.11 eV higher, −1 lies 0.55 eV higher and −2 lies 0.21 eV higher.", "Counting from the valence-band top, the study from r²SCAN's energies, in HSE06's gap of 4.74 eV on r²SCAN's structure, has (+3/+2) at 0.62 eV; (+2/+1) at 1.45 eV; (+1/−3) at 1.46 eV. Not all of that study's levels are settled.", "At a charge of −3, it has 6 O at 1.95 to 2.28 Å, where Ta had 6 O at 1.83 to 2.15 Å. At a charge of +1, it has 3 O at 1.83 to 1.99 Å, where Ta had 6 O at 1.83 to 2.15 Å (of which 3 O are now 2.24 to 3.00 Å away), and lies 1.2 Å off the site, and one O atom has moved 1.8 Å off its site, and two O have formed a bond of 1.38 Å. At a charge of +2, with one unpaired electron and 87% of the atoms' spin on two O, it has 4 O at 1.82 to 2.06 Å, where Ta had 6 O at 1.83 to 2.15 Å (of which 3 O are now 2.55 to 3.23 Å away), and lies 1.5 Å off the site, and one O atom has moved 1.8 Å off its site, and two O have formed a bond of 1.27 Å. At a charge of +3, with two unpaired electrons and 80% of the atoms' spin on three O, it has 4 O at 1.81 to 2.06 Å, where Ta had 6 O at 1.83 to 2.15 Å (of which 3 O are now 2.65 to 3.36 Å away), and lies 1.5 Å off the site, and one O atom has moved 1.8 Å off its site, and two O have formed a bond of 1.27 Å.", "At a charge of −1 it can rearrange, but the best such structure that was found misses being stable by 0.55 eV where it comes nearest: it has 5 O at 1.90 to 2.32 Å, where Ta had 6 O at 1.83 to 2.15 Å (of which 1 O is now 2.34 Å away), and lies 0.3 Å off the site, and one O atom has moved 0.7 Å off its site, and two O have formed a bond of 1.46 Å.", "The defect's own relaxation in HSE06 gained 0.19 eV at +3, 0.10 eV at +2, 0.10 eV at +1, 0.05 eV at 0, 0.05 eV at −1, 0.04 eV at −2 and 0.02 eV at −3.", "The following capture's numbers are only for information, and aren't settled, since one of its two states isn't counted as stable. At a charge of +1 the defect can capture an electron from the conduction-band bottom, which frees 3.02 eV. Its luminescence isn't settled, since with the atoms held the charge of 0 didn't stay on the defect, so these numbers are only for information. The atoms then move, by 7.3 amu^½ Å in mass-weighted distance, and give 3.10 eV to phonons, which is more than that, so it gives off no light. Of that relaxation, 0.19 eV is the correction for the cell's size, mostly for the ions' polarisation beyond it. The motion and its forces are only those within the cell. By the forces that set off that motion, the phonons' mean energy is 14 meV, and so the Huang–Rhys factor is 227. The two states' parabolas cross 0.00 eV up, which is the classical barrier to capture without light. Any error in HSE06's gap passes into these energies. This capture is at the level (+1/0), 1.73 eV above the valence-band top and 3.02 eV below the conduction-band bottom. That isn't among the levels above, since the state at a charge of 0 misses being stable by 0.11 eV where it comes nearest. In that state, with one unpaired electron and 90% of the atoms' spin on two O, it has 4 O at 1.88 to 2.05 Å, where Ta had 6 O at 1.83 to 2.15 Å (of which 2 O are now 2.71 to 2.84 Å away), and lies 0.8 Å off the site, and one O atom has moved 1.5 Å off its site, and two O have formed a bond of 1.29 Å.", "In such a compound of Ta, HSE06's gap may be too wide as well as too narrow, and the levels' depths err with it.", "The search can miss holes that are trapped on separate anions, and the hybrid was given a further start for them only where its notes say so, on one choice of atoms. So a state with several holes may lie lower than any here, by some tenths of an eV or more, which would move or add levels on the valence band's side."], "on DD-RSH-CAM": ["Our DFT code then relaxed the perfect cell and ten of the defect's structures in DD-RSH-CAM, on the same lattice. The perfect cell's atoms moved by up to 0.07 Å, which gained 0.39 eV, and the defect's structures were given the same moves beforehand. The valence-band top and the gap of 5.64 eV are DD-RSH-CAM's by our DFT code for the crystal's own cell, whose atoms were relaxed likewise, but on a k-mesh and with its symmetry kept. That widened the gap by 0.02 eV. DD-RSH-CAM's share of exact exchange falls from 100% at short range to 19% at long range, which is the inverse of the crystal's electronic permittivity, and is half way between at 0.3 Å. Where a band edge is made of d levels whose shell isn't full, DD-RSH-CAM's gap can be far too wide: by 1 to 3 eV in the monoxides from MnO to NiO (Liu et al., 2020, J. Phys.: Condens. Matter 32, 015502). In our tests it is 0.7 eV too wide in TiO₂, whose shell is empty, and in LiCoO₂, whose cobalt has no moment, it is 6.5 eV where HSE06 gives 4.2.", "A charge of +3 isn't counted, since in r²SCAN the last carrier at +3 lies on the host, and is repelled by the defect.", "At each structure's end our DFT code searched for a lower electronic state, with the net spin free. The atoms were held in that search, so it can miss a state that is lower only once they have moved. For the states that count it found none more than 0.03 eV lower.", "At a charge of +1 the defect was also relaxed from this hybrid's state at a charge of 0, with a further hole put on another O nearby, which gave no clearly lower state with that hole trapped.", "As the Fermi level rises through the gap, the defect's charge seems to go from +3 to +2, then +1, then −2, then −3. (+3/+2) isn't settled, and came out 1.42 eV above the valence-band top and 4.23 eV below the conduction-band bottom. (+2/+1) lies 2.25 eV above the valence-band top and 3.40 eV below the conduction-band bottom. (+1/−2) lies 2.29 eV above the valence-band top and 3.35 eV below the conduction-band bottom. It takes more than one electron at once (negative U), and there the charge 0 lies 0.03 eV higher and −1 lies 0.60 eV higher. (−2/−3) lies 2.31 eV above the valence-band top and 3.33 eV below the conduction-band bottom.", "Counting from the valence-band top, the study from r²SCAN's energies, in HSE06's gap of 4.7 eV, has (+3/+2) at 0.62 eV; (+2/+1) at 1.45 eV; (+1/−3) at 1.46 eV. That puts (+3/+2) 4.12 eV, (+2/+1) 3.29 eV and (+1/−3) 3.28 eV below HSE06's conduction-band bottom. Not all of that study's levels are settled.", "At a charge of −3, it has 6 O at 1.95 to 2.31 Å, where Ta had 6 O at 1.82 to 2.14 Å. At a charge of −2, with one unpaired electron and 86% of the atoms' spin on one O, it has 6 O at 1.99 to 2.29 Å, where Ta had 6 O at 1.82 to 2.14 Å. At a charge of +1, it has 4 O at 1.84 to 2.23 Å, where Ta had 6 O at 1.82 to 2.14 Å (of which 2 O are now 2.87 to 3.01 Å away), and lies 1.2 Å off the site, and one O atom has moved 1.8 Å off its site, and two O have formed a bond of 1.36 Å. At a charge of +2, with one unpaired electron and 92% of the atoms' spin on two O, it has 4 O at 1.83 to 2.05 Å, where Ta had 6 O at 1.82 to 2.14 Å (of which 3 O are now 2.53 to 3.24 Å away), and lies 1.5 Å off the site, and one O atom has moved 1.8 Å off its site, and two O have formed a bond of 1.26 Å. At a charge of +3, with two unpaired electrons and 87% of the atoms' spin on three O, it has 4 O at 1.81 to 2.09 Å, where Ta had 6 O at 1.82 to 2.14 Å (of which 3 O are now 2.67 to 3.40 Å away), and lies 1.6 Å off the site, and one O atom has moved 1.8 Å off its site, and two O have formed a bond of 1.25 Å.", "At a charge of −1 it can rearrange, but the best such structure that was found misses being stable by 0.60 eV where it comes nearest: it has 5 O at 1.91 to 2.31 Å, where Ta had 6 O at 1.82 to 2.14 Å (of which 1 O is now 2.34 Å away), and lies 0.3 Å off the site, and one O atom has moved 0.7 Å off its site, and two O have formed a bond of 1.45 Å.", "The defect's own relaxation in DD-RSH-CAM gained 0.39 eV at +3, 0.17 eV at +2, 0.14 eV at +1, 0.10 eV at 0, 0.08 eV at −1, 0.07 eV at −2 and 0.05 eV at −3.", "The following capture's numbers are only for information, and aren't settled, since one of its two states isn't counted as stable. At a charge of +1 the defect can capture an electron from the conduction-band bottom, which frees 3.32 eV. Its luminescence isn't settled, since with the atoms held the charge of 0 didn't stay on the defect, so these numbers are only for information. The atoms then move, by 7.1 amu^½ Å in mass-weighted distance, and give 3.18 eV to phonons, so the emission peaks at 0.14 eV. Of that relaxation, 0.19 eV is the correction for the cell's size, mostly for the ions' polarisation beyond it. The motion and its forces are only those within the cell. By the forces that set off that motion, the phonons' mean energy is 12 meV, and so the Huang–Rhys factor is 275. That makes the band 0.45 eV wide at half its height in the cold, and 0.96 eV at 300 K. The two states' parabolas cross 0.00 eV up, which is the classical barrier to capture without light. Any error in DD-RSH-CAM's gap passes into these energies. This capture is at the level (+1/0), 2.32 eV above the valence-band top and 3.32 eV below the conduction-band bottom. That isn't among the levels above, since the state at a charge of 0 misses being stable by 0.03 eV where it comes nearest. In that state, with one unpaired electron and 93% of the atoms' spin on two O, it has 4 O at 1.88 to 2.07 Å, where Ta had 6 O at 1.82 to 2.14 Å (of which 2 O are now 2.72 to 2.89 Å away), and lies 0.8 Å off the site, and one O atom has moved 1.6 Å off its site, and two O have formed a bond of 1.27 Å.", "The search can miss holes that are trapped on separate anions, and the hybrid was given a further start for them only where its notes say so, on one choice of atoms. So a state with several holes may lie lower than any here, by some tenths of an eV or more, which would move or add levels on the valence band's side.", "A further hole began with its spin parallel to the others. "]}, "run_times": ["HSE06 single point, with a search for lower states, in our DFT code, 2 runs (70 atoms): 562 to 1,305 s each on 8 vCPUs (AMD EPYC, Intel Xeon).", "HSE06 relaxation, with a search for lower states, in our DFT code, 10 runs (70 atoms): 305 to 3,211 s each on 8 vCPUs (AMD EPYC, Intel Xeon).", "HSE06 band edges of the host in our DFT code (14 atoms): 24 s on 16 vCPUs (AMD EPYC).", "HSE06 relaxation of the host's own cell in our DFT code (14 atoms): 191 s on 8 vCPUs (Intel Xeon).", "HSE06 band edges of the host in our DFT code (14 atoms): 157 s on 8 vCPUs (Intel Xeon).", "DD-RSH-CAM single point, with a search for lower states, in our DFT code, 2 runs (70 atoms): 770 to 2,336 s each on 8 vCPUs (AMD EPYC, Intel Xeon).", "DD-RSH-CAM relaxation, with a search for lower states, in our DFT code, 11 runs (70 atoms): 640 to 5,511 s each on 8 vCPUs (AMD EPYC, Intel Xeon).", "DD-RSH-CAM band edges of the host in our DFT code (14 atoms): 86 s on 16 vCPUs (AMD EPYC).", "DD-RSH-CAM relaxation of the host's own cell in our DFT code (14 atoms): 487 s on 8 vCPUs (Intel Xeon).", "DD-RSH-CAM band edges of the host in our DFT code (14 atoms): 159 s on 8 vCPUs (AMD EPYC).", "HSE06 single point of a reference in our DFT code, 2 runs (1 to 2 atoms): 27 to 28 s each on 8 vCPUs (AMD EPYC).", "r²SCAN single point, with a search for lower states, in our DFT code, 5 runs (70 atoms): 70 to 456 s each on 8 vCPUs (AMD EPYC, Intel Xeon).", "r²SCAN single point of a reference in our DFT code, 2 runs (1 to 2 atoms): 4 to 6 s each on 8 vCPUs (AMD EPYC).", "G₀W₀ of the host in our DFT code (14 atoms): 18 s on 16 vCPUs (AMD EPYC).", "G₀W₀ of a doped supercell in our DFT code, 3 runs (70 atoms): 91 to 105 s each on 16 vCPUs (Intel Xeon)."]}